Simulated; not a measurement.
{"material": "ScSe on ZnO(000-1)", "family": "contacts to zinc oxide and gallium oxide", "design": {"semiconductor": "ZnO", "face": "(000-1)", "contact": "ScSe"}, "name": "ScSe on ZnO(000-1)", "semiconductor": "ZnO", "semiconductor_face": "(000-1)", "contact": "ScSe", "contact_structure": "relaxed from COD 1537916", "contact_space_group": "Fm-3m", "spin": "none, so any magnetic order is left out", "terminating_element": null, "segregated_element": null, "method": "Periodic cells of alternating semiconductor and contact, each with two interfaces and its own orientation of the contact, which takes the strain. The learned potential PET-MAD chose each cell's endings and arrangement. Our DFT code then relaxed all but the semiconductor's middle in r²SCAN (PAW, 480 eV). A barrier joins r²SCAN's Fermi level to the bulk's HSE06 band edges through the electrostatic potential in that middle, with spin–orbit coupling in the valence edge. It is the named face's, and the interface energy is the mean of that face's and the opposite one's. The interface energy is against the bulk semiconductor and the strained contact, whose strain energy is the learned potential's, at the chemical potentials given, which are in the middle of any range that is left free, and against the pure element for any added atoms. That with no reservoir has each cell at the potentials that favour it least, of those that the two crystals allow. A relaxation has settled once its forces are under 0.12 eV/Å and the next step promises under 0.03 eV, or once they are under 0.35 eV/Å and two steps have gained under 0.03 eV.", "check_against_measurements": {"summary": "This method failed its comparison with measurements on such contacts. Against published electron barriers of 28 contacts on ZnO and β-Ga₂O₃, it was 0.57 eV off (root mean square), and 0.28 eV too low on average. The difference between two contacts was 0.75 eV off, which is worse than the 0.25 eV of predicting none, as it makes barriers vary with the metal far more than measured ones do. Compounds and interface energies are unchecked. That comparison came before the search was made to favour stoichiometric faces, and a rerun of most of its cases was still worse than predicting none. The calculated gaps of ZnO and β-Ga₂O₃ are only 2.50 and 4.19 eV, against a measured 3.35 (as quoted in Allen's thesis, University of Canterbury, 2008) and 4.88 (as quoted by Mock et al., Physical Review B 96, 245205, 2017), so hole barriers are probably too low. So these values are this method's, and aren't known to be a real contact's.", "properties": {}}, "notes": ["on this polar face the barrier is rough, as the potential's slope in the semiconductor's middle is followed in a straight line to the face", "every interface is clean and at 0 K; the search lets the outer 3 to 4 Å of each crystal mix, which for a reactive metal can take up most or all of the contact, as that may be only 11 Å thick", "the search is short and can miss the lowest arrangement, and the barriers have no image lowering or band bending", "the k-mesh is shifted to leave out the zone's centre, so states at a band's very edge aren't sampled; a negative barrier means that the Fermi level lies in the band, and its size is rough", "VASP supplied the band edges' small steps from the k-mesh to the true extrema, and the spin–orbit shift", "in choosing the cells, any more or less O than a stoichiometric face has was priced at whichever end of the semiconductor's range of chemical potentials favours it least", "the search could add or remove outer atoms, so the element that meets the contact needn't be the one that usually ends this face"], "caution": "Some of these results are doubtful; see the notes after them.", "electron_barrier_eV": -0.03, "hole_barrier_eV": 2.53, "hse06_band_gap_eV": 2.5, "interface_energy_J_per_m2": -3.84, "interface_energy_with_no_reservoir_J_per_m2": -0.03, "values_are": "means over the cells", "cells_without_a_result": 0, "barrier_standard_error_eV": 0.27, "barrier_standard_error_is": "from the 0.27 eV by which such a contact's cells usually scatter", "chemical_potentials_against_the_elements_eV": {"Zn": -1.64, "O": -1.64, "Sc": -1.82, "Se": -1.82}, "cells": [{"contact_face": "(111)", "contact_strains_percent": [-3.1, -3.1], "area_angstrom2": 36.3, "formula": "O37Sc17Se12Zn32", "electron_barrier_eV": -0.03, "hole_barrier_eV": 2.53, "interface_energy_J_per_m2": -3.84, "rough_electron_barrier_at_the_opposite_face_eV": -0.22, "depth_of_the_deepest_atom_whose_bonding_differs_from_the_bulks_angstrom": 5.5, "k_mesh": [6, 6, 1], "largest_force_eV_per_angstrom": 0.089, "relaxation_settled": true, "thickest_mixed_layer_angstrom": 0.8, "contact_atoms": 29, "contact_atoms_over_3.6_angstrom_from_the_semiconductors": 15, "structure_from_the_learned_potential": {"lattice_angstrom": [[6.478, 0.0, 0.0], [3.239, 5.61, 0.0], [1.024, -0.812, 39.75]], "species": ["Sc", "Sc", "Sc", "Se", "Se", "Se", "Sc", "O", "O", "Sc", "O", "O", "Sc", "Sc", "O", "O", "O", "O", "Zn", "Zn", "Zn", "Zn", "Zn", "Zn", "Zn", "Zn", "O", "O", "O", "O", "Zn", "Zn", "Zn", "Zn", "O", "O", "O", "O", "Zn", "Zn", "Zn", "Zn", "O", "O", "O", "O", "Zn", "Zn", "Zn", "Zn", "O", "O", "O", "O", "Zn", "Zn", "Zn", "Zn", "O", "O", "O", "O", "Zn", "Zn", "Zn", "Zn", "O", "O", "O", "O", "Zn", "Zn", "Zn", "Zn", "O", "Sc", "Sc", "O", "Sc", "O", "O", "O", "Sc", "Se", "Se", "Se", "Sc", "Sc", "Sc", "Se", "Se", "Se", "Sc", "Sc", "Sc", "Se", "Se", "Se"], "cartesian_positions_angstrom": [[5.919, 4.322, -15.688], [9.14, 6.15, -15.676], [2.656, 2.414, -15.671], [4.857, 2.477, -14.132], [4.795, 6.152, -14.066], [8.071, 4.263, -14.067], [7.073, 6.316, -12.588], [8.496, 6.046, -11.238], [2.88, 1.79, -11.239], [4.122, 6.388, -10.982], [6.808, 2.805, -11.121], [4.163, 4.319, -11.119], [8.616, 3.793, -10.986], [4.974, 2.666, -10.462], [0.708, 0.728, -9.038], [8.698, 3.639, -9.042], [5.198, 3.039, -8.433], [3.57, 0.305, -7.598], [7.032, 3.906, -7.92], [2.052, 1.664, -7.922], [3.721, 4.507, -8.025], [5.449, 1.084, -7.758], [0.046, -0.08, -5.733], [1.538, 2.742, -5.742], [3.252, 0.083, -5.575], [4.831, 2.852, -5.22], [4.919, 0.948, -4.945], [6.477, 3.797, -4.946], [1.609, 0.904, -4.898], [3.159, 3.7, -4.9], [4.858, 0.935, -2.929], [6.478, 3.74, -2.929], [1.619, 0.935, -2.929], [3.239, 3.74, -2.929], [0.0, 0.0, -2.296], [1.619, 2.805, -2.296], [3.239, 0.0, -2.296], [4.858, 2.805, -2.296], [0.0, 0.0, -0.316], [1.619, 2.805, -0.316], [3.239, 0.0, -0.316], [4.858, 2.805, -0.316], [4.858, 0.935, 0.316], [6.478, 3.74, 0.316], [1.619, 0.935, 0.316], [3.239, 3.74, 0.316], [4.858, 0.935, 2.296], [6.478, 3.74, 2.296], [1.619, 0.935, 2.296], [3.239, 3.74, 2.296], [0.0, 0.0, 2.929], [1.619, 2.805, 2.929], [3.239, 0.0, 2.929], [4.858, 2.805, 2.929], [-0.006, -0.01, 4.899], [1.627, 2.803, 4.892], [3.244, -0.004, 4.888], [4.848, 2.804, 4.897], [4.855, 0.935, 5.555], [6.478, 3.736, 5.535], [1.622, 0.929, 5.527], [3.236, 3.736, 5.571], [6.489, 3.729, 7.476], [1.63, 0.923, 7.47], [4.846, 0.937, 7.509], [3.219, 3.735, 7.541], [4.854, 2.813, 8.174], [1.608, 2.78, 8.164], [0.006, 0.004, 8.135], [6.483, 5.597, 8.169], [5.233, 2.803, 10.096], [8.01, 2.547, 10.124], [6.496, 0.269, 10.066], [6.167, 5.381, 10.096], [9.019, 4.135, 10.804], [6.096, 1.655, 12.608], [9.027, 4.194, 12.76], [7.237, 0.07, 12.941], [5.778, 4.68, 12.942], [7.223, 3.203, 12.985], [4.391, 0.266, 13.166], [4.416, 3.021, 13.202], [3.821, 1.638, 14.55], [2.571, -0.297, 15.902], [9.051, 3.523, 15.931], [5.924, 1.613, 15.97], [4.747, -0.254, 17.532], [4.75, 3.479, 17.542], [8.043, 1.611, 17.547], [3.694, 1.609, 19.185], [6.926, 3.483, 19.167], [6.92, -0.254, 19.168], [2.597, -0.266, 20.794], [5.861, 1.62, 20.792], [9.086, 3.481, 20.792], [4.767, 3.477, 22.433], [4.77, -0.25, 22.42], [8.007, 1.612, 22.434]]}, "structure_relaxed_in_r2scan": {"lattice_angstrom": [[6.478, 0.0, 0.0], [3.239, 5.61, 0.0], [1.015, -0.817, 39.773]], "species": ["Sc", "Sc", "Sc", "Se", "Se", "Se", "Sc", "O", "O", "Sc", "O", "O", "Sc", "Sc", "O", "O", "O", "O", "Zn", "Zn", "Zn", "Zn", "Zn", "Zn", "Zn", "Zn", "O", "O", "O", "O", "Zn", "Zn", "Zn", "Zn", "O", "O", "O", "O", "Zn", "Zn", "Zn", "Zn", "O", "O", "O", "O", "Zn", "Zn", "Zn", "Zn", "O", "O", "O", "O", "Zn", "Zn", "Zn", "Zn", "O", "O", "O", "O", "Zn", "Zn", "Zn", "Zn", "O", "O", "O", "O", "Zn", "Zn", "Zn", "Zn", "O", "Sc", "Sc", "O", "Sc", "O", "O", "O", "Sc", "Se", "Se", "Se", "Sc", "Sc", "Sc", "Se", "Se", "Se", "Sc", "Sc", "Sc", "Se", "Se", "Se"], "cartesian_positions_angstrom": [[5.93, 4.254, -15.666], [9.171, 6.117, -15.67], [2.669, 2.398, -15.674], [4.871, 2.44, -14.126], [4.816, 6.12, -14.078], [8.086, 4.229, -14.068], [7.091, 6.272, -12.608], [8.505, 6.012, -11.24], [2.892, 1.753, -11.256], [4.137, 6.356, -11.009], [6.82, 2.771, -11.103], [4.178, 4.286, -11.122], [8.63, 3.755, -11.011], [4.97, 2.616, -10.485], [0.754, 0.669, -9.05], [8.721, 3.578, -9.049], [5.211, 2.994, -8.446], [3.576, 0.288, -7.627], [7.04, 3.869, -7.914], [2.053, 1.678, -7.951], [3.732, 4.48, -8.054], [5.482, 1.034, -7.78], [0.048, -0.076, -5.734], [1.552, 2.751, -5.743], [3.255, 0.087, -5.605], [4.848, 2.849, -5.222], [4.913, 0.952, -4.924], [6.48, 3.805, -4.928], [1.611, 0.902, -4.894], [3.17, 3.696, -4.894], [4.858, 0.935, -2.929], [6.478, 3.74, -2.929], [1.619, 0.935, -2.929], [3.239, 3.74, -2.929], [0.0, 0.0, -2.296], [1.619, 2.805, -2.296], [3.239, 0.0, -2.296], [4.858, 2.805, -2.296], [0.0, 0.0, -0.316], [1.619, 2.805, -0.316], [3.239, 0.0, -0.316], [4.858, 2.805, -0.316], [4.858, 0.935, 0.316], [6.478, 3.74, 0.316], [1.619, 0.935, 0.316], [3.239, 3.74, 0.316], [4.858, 0.935, 2.296], [6.478, 3.74, 2.296], [1.619, 0.935, 2.296], [3.239, 3.74, 2.296], [0.0, 0.0, 2.929], [1.619, 2.805, 2.929], [3.239, 0.0, 2.929], [4.858, 2.805, 2.929], [-0.018, 0.006, 4.907], [1.635, 2.817, 4.902], [3.238, 0.003, 4.902], [4.857, 2.821, 4.908], [4.845, 0.951, 5.542], [6.487, 3.742, 5.529], [1.612, 0.94, 5.508], [3.244, 3.752, 5.555], [6.525, 3.742, 7.5], [1.592, 0.949, 7.468], [4.799, 0.978, 7.518], [3.242, 3.769, 7.549], [4.877, 2.848, 8.154], [1.642, 2.798, 8.145], [-0.037, 0.037, 8.113], [6.444, 5.606, 8.117], [5.318, 2.942, 10.091], [8.461, 2.385, 10.104], [6.226, 0.331, 10.044], [5.996, 5.553, 10.07], [9.087, 4.122, 10.796], [6.086, 1.611, 12.581], [9.043, 4.152, 12.748], [7.237, 0.038, 12.944], [5.794, 4.645, 12.899], [7.214, 3.167, 12.959], [4.384, 0.223, 13.162], [4.426, 2.988, 13.208], [3.844, 1.602, 14.537], [2.588, -0.321, 15.925], [9.06, 3.478, 15.95], [5.921, 1.581, 15.989], [4.775, -0.312, 17.541], [4.764, 3.469, 17.542], [8.021, 1.585, 17.535], [3.693, 1.582, 19.191], [6.922, 3.457, 19.192], [6.925, -0.273, 19.188], [2.598, -0.301, 20.826], [5.876, 1.581, 20.827], [9.093, 3.449, 20.819], [4.784, 3.428, 22.454], [4.78, -0.304, 22.455], [8.023, 1.563, 22.452]]}}], "notes_on_the_results": {"notes": ["in cell 1 one or more of the contact's atoms have at least four O neighbours, as in their oxide, which the mixed layer's thickness can miss; the barrier is that of this reacted interface", "in cell 1 the two interfaces together hold much more O than the semiconductor's formula gives, as the search could add and remove atoms; a real contact with less O to draw on could have another barrier", "at electron barriers under 0.37 eV the Fermi level is inside r²SCAN's own conduction band, whose electrons may hold the barrier up", "a negative interface energy may mean that the two crystals gain by reacting, or may come from where a free chemical potential was put in its range. The barrier is that of the arrangements found, and another search could give a different one", "the search could add or remove atoms at the chemical potentials given, as if from a reservoir, and the interface energy includes what that gained; had the two crystals been their only source, with pure elements left over, the same cells would give −0.03 J/m², or less if those elements reacted in turn"]}, "run_times": ["structure search with the learned potential PET-MAD, 2 runs (98 to 125 atoms): 374 to 687 s each on 16 vCPUs (AMD EPYC, Intel Xeon).", "r²SCAN relaxation in our DFT code (98 atoms): 122 s on 16 vCPUs (Intel Xeon).", "r²SCAN single point in our DFT code (98 atoms): 557 s on 16 vCPUs (Intel Xeon)."]}